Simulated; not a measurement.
{"film": "amorphous In–Ga oxide (In:Ga = 1:1)", "defect": "one added F", "series": "Added F atoms in amorphous In–Ga oxide (In:Ga = 1:1), from site to site", "method": "Plane-wave PAW DFT in our DFT code, at the one k-point (¼, ¼, ¼) and at the film's own fixed lattice. r²SCAN found the structures, with the middle of a smooth cutoff at 330 eV in the searches and then at 540 eV. HSE06, DD-PBE0 and HISS are single points at those structures, at 510 eV. DD-PBE0 has 1/ε∞ = 0.275 of exact exchange, by the film's calculated ε∞, and HISS is a double range-separated hybrid. An even number of electrons was relaxed without spin, and then tested for a lower magnetic state in r²SCAN, but not in the hybrids. \"HSE06, relaxed\" is no single point, but has each structure converged again in HSE06. At each charge DFT relaxed starting structures about the site. Where a first round of those gave a form of the wanted sort, with an even number of electrons, a learned potential proposed more. The lowest form of that sort was taken, which needn't be the lowest in the cell. Where hops were searched, it then settled, step by step, into any lower minimum that it reaches with its charge kept, either over less than 0.2 eV or, if that minimum is no hop away, by a way no higher than its lowest hop. The film wasn't annealed about it. Only the ion F⁻ was searched, between the film's atoms or in the place of an O that it pushes out. The first starts lay within about 3.5 Å of the chosen O, and were followed wherever they relaxed to. A formation energy has the Fermi level at the same method's conduction edge, counts F from ½F₂ at rest, and has Kumagai and Oba's correction for a charge's images. The edges are from a 2×2×2 mesh through Γ. Electrons that spread over more than a quarter of the atoms are the band's, and give no value. Atoms' charges and spins, lengths and harmonic wavenumbers are r²SCAN's, the last with all but the defect's own atoms held. A free energy adds the ideal gases, those atoms' modes and an O₂'s spin states, less the chosen O's three modes for each O of the film that those atoms include or replace, and no other change in the film's vibrations or edges. To see whether the glass itself had relaxed, each of r²SCAN's forms was undone and relaxed, which can miss a gain. A form one hop away wasn't, and may include one. It's the end of a hop that was recorded, and others may end lower. In, Ga and Zn count as bonded to O, F or N within 2.65, 2.35 and 2.5 Å, and to Cl within 0.35 more. Two anions are bonded within 2.1 Å, or 2.3 with Cl. A metal's count of O leaves out an added O₂. Its bond to O is broken or made if it passes that length by 0.15 Å on both sides. Coordinates are in Å from the middle of the defect's anions, or from the O that has most of a lone hole, as are a form's distances to the chosen site and to other forms. The film's change leaves out any atom that is added or taken out, with its bonds.", "film's_making": "The film is modelled by 8 cubic, periodic and stoichiometric cells of 180 atoms, with no surface and no hydrogen of their own. A learned potential cooled each from a melt, at 10 K/ps from 1,900 to 700 K, at no pressure. r²SCAN relaxed the cells to zero pressure, though a cube keeps a shear stress of about 1 GPa, and aged them: it put a vacancy (neutral, and +2) or a proton at each O, or a hydride beside each metal atom, relaxed, undid that and relaxed again, and kept any form that was over 0.04 eV lower with no O–O or metal–metal bond. A wider search can still find lower ones. A sputtered or ALD film isn't made so, and its structure may differ.", "known_errors": "At 30 sites of ten such defects in three compositions, r²SCAN's search was repeated with up to twice the starts and other random shakes. Of their 55 forms, 51 kept their energy within 0.05 eV. The other four differed by 0.3 to 0.5 eV (20 to 35% of r²SCAN's mean gap), two each way, so a search can miss a lower form. In cells four times as large, relaxed again in r²SCAN at the lower cutoff and with no new search, 55 formation energies moved by 0.13 eV, and 39 levels by 0.12 (root mean squares; both about 9% of that gap). Those of charged added O, of two holes and of two trapped electrons moved by up to 0.5. At the same structures, 16 r²SCAN levels differed in VASP by 0.04 eV, and 47 formation energies by 0.08 (root mean squares; 3 and 6% of that gap).", "lab_check": "No energy or level of this defect in an amorphous film was compared with a measurement, so those and their trends with composition are unchecked. In crystals, the enthalpies of making ZnF₂ and GaF₃ from their metals' oxides and F₂, with O₂ given off, were compared with measured ones, at 298 K and with r²SCAN's harmonic modes. HSE06's were 2.5% off (0.05 eV for each F; a root mean square), within our bar of 0.2 eV, r²SCAN's and DD-PBE0's 3%, and HISS's 6%. HSE06's gap of amorphous InGaZnO₄ is 21% under measured ones, and DD-PBE0's and HISS's are 8 to 9% over.", "cell": {"atoms": "In36 Ga36 O108", "side_Å": 13.21, "film's_density_g/cm³": 6.02}, "site": "cell 5, site 125, an O that was chosen at random, apart from its cell's others", "cell's_gap_eV": {"r²SCAN": 1.53, "HSE06": 2.55, "DD-PBE0": 3.49, "HISS": 3.51, "HSE06, relaxed": 2.64}, "calculated_static_permittivity_in_the_correction": 12.9, "charges": [{"charge": "−1", "starting_structures": "45", "it_is": "a fluoride ion", "its_anions": [{"atom": "F", "its_metals_(and_how_many_O_each_has)": "Ga at 1.97 Å (4 O), In at 2.24 Å (5 O)", "Bader_charge_e": -0.8}], "from_the_chosen_site_Å": 4.97, "film's_change": {"furthest_move": "O by 0.98 Å", "move_over_0.5_Å": "2 O and 1 In", "bonds_broken": "1 In–O and 2 Ga–O", "bonds_made": "3 In–O and 3 Ga–O"}, "atoms_within_3.5_Å_xyz": "F 0.00 0.00 0.00; Ga -0.84 1.26 1.26; In 1.17 -1.46 1.24; O 0.47 0.40 2.44; O -0.46 2.61 -0.06; In 0.87 2.01 -1.55; O 1.21 0.18 -2.42; O -2.76 0.78 -0.43; O -1.76 -2.32 -0.50; O 1.31 -2.62 -0.49; O -2.18 0.37 2.16; Ga -2.92 -1.02 -0.98; Ga -0.28 -0.44 -3.28; O -0.47 -2.60 2.05; O -2.02 -0.29 -2.69; O 2.33 2.45 0.08; O 3.04 -0.45 1.42", "its_own_atoms'_wavenumbers_cm⁻¹": [384, 303, 175], "formation_energy_eV": {"r²SCAN": -3.14, "HSE06": -3.13, "DD-PBE0": -3.58, "HISS": -3.83, "HSE06, relaxed": -3.16}, "of_which_the_images'_correction_in_r²SCAN_eV": 0.04, "to_add_for_a_free_energy_eV": {"against": "1 bar of F₂", "100 °C": 0.32}}], "note_on_the_runs": "A run of rough relaxations has up to four, with the time of all and the steps of the longest.", "run_times": ["rough r²SCAN relaxations of a search, in our DFT code, 13 runs (180 to 181 atoms): 161 to 2,108 s each on 4 vCPUs (AMD EPYC, Intel Xeon).", "relaxations with a learned potential, and not DFT (181 atoms): 8 s on one shared H100.", "r²SCAN relaxation and single point, in our DFT code, 3 runs (180 to 181 atoms): 322 to 419 s each on 8 vCPUs (AMD EPYC, Intel Xeon).", "single points in HSE06, DD-PBE0, HISS, with the search for lower states, in our DFT code (181 atoms): 74 s on one H100.", "HSE06 relaxation and single point, in our DFT code (181 atoms): 35 s on one H100.", "r²SCAN force constants by finite differences, in our DFT code, 2 runs (180 to 181 atoms): 216 to 318 s each on 8 vCPUs (AMD EPYC).", "the molecule F₂ in each method, with its modes, in our DFT code (2 atoms): 213 s on 8 vCPUs (Intel Xeon).", "rough r²SCAN relaxations of a search, in our DFT code (180 atoms): 52 s on 8 vCPUs (AMD EPYC).", "single points in HSE06, DD-PBE0, HISS, with the search for lower states, in our DFT code (180 atoms): 41 s on one H200.", "HSE06 relaxation and single point, in our DFT code (180 atoms): 33 s on one H200.", "single points in r²SCAN, HSE06, DD-PBE0, HISS, with the search for lower states, in our DFT code (180 atoms): 144 s on one H200.", "single points in HSE06, with the search for lower states, in our DFT code (180 atoms): 40 s on one H200."]}